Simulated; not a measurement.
{"formula": "CaCr(PO4)2", "space_group": "P-3", "property": "orbital make-up of the electronic states", "method": {"name": "r²SCAN+U (U = 1 eV on Cr), with Löwdin's projections of the states", "program": "our DFT code", "known_error": "In our tests on eleven compounds of Cr to Ni, VASP's U, which acts on other orbitals than our DFT code's, gave the d states 1 to 9 points more of the valence edge, in one made the lowest empty state another band's, and moved the d states' centre up by up to 0.4 eV and the anion's p down by up to 0.6 in the five where those were compared, while another choice of orbitals often changes a share by 10 to 60% of itself."}, "notes": ["Our DFT code projects the states on free atoms' orbitals, made orthogonal by Löwdin's method, and our own script averages over energy, so counts and shares are approximate.", "A shell's centre is the mean energy of the middle 80% of its filled states, over all its element's atoms, and its marks are the means around their 10% and 90% points. Its count includes its share of the bonds, so a formally empty shell has one too.", "What a shell has below the lowest energy that is counted, as in the 2s bands of N, O and F, is left out, so its count can be short.", "Energies are from the valence-band top, and states are counted down to −12 eV. A shell may have gaps between its marks, so its centre is a mean and needn't be a level. Weight in a distant band can pull a mark far out, and the centre too.", "The U lowers the filled states of the shell that it acts on and raises the empty ones, so these figures depend on its size.", "The shares of the highest filled and the lowest empty state are means over any states that are degenerate with them. Those within 0.3 eV can differ, since a flatter band nearby can outweigh that state.", "The rest of the states lies in shells that aren't named, such as most elements' outer s, or in no orbital, as between the atoms. Most metals' empty p shells aren't projected on, so their neighbours' counts and shares take in part of that weight.", "The empty d shell of Ca is projected on for the shares, and not for the counts.", "The d shell of Ca is wide enough to take in part of the neighbours' states, so its weight in the filled states can be too high.", "The remaining notes are on the crystal's structure and ground state.", "r²SCAN+U can choose the wrong magnetic order, or give one to a crystal that really has none."], "caution": "The crystal's structure or ground state is in some doubt; see the notes after the results.", "structure": {"cell": {"a": 4.781, "c": 6.858}, "sites": [["Ca", "1a", 0, 0, 0], ["Cr", "1b", 0, 0, 0.5], ["P", "2d", "1/3", "2/3", 0.2584], ["O", "2d", "1/3", "2/3", 0.0387], ["O", "6g", 0.0574, 0.3377, 0.3309]], "relaxed_in": "r²SCAN+U (U = 1 eV on Cr)", "starting_structure": "a calculated one from the Alexandria database"}, "values": {"filled_shells": {"Cr 3d": {"electrons_per_atom": 3.9, "centre_eV": -3.26, "lower_mark_eV": -7.0, "upper_mark_eV": -0.4}, "P 3p": {"electrons_per_atom": 1.0, "centre_eV": -5.26, "lower_mark_eV": -6.8, "upper_mark_eV": -2.4}, "O 2p": {"electrons_per_atom": 5.0, "centre_eV": -3.05, "lower_mark_eV": -6.7, "upper_mark_eV": -0.7}}, "shares_within_0.3_eV_of_the_valence_band_top_percent": {"O 2p": 74, "Cr 3d": 22, "Ca 3d": 1, "the rest": 3}, "shares_within_0.3_eV_of_the_conduction_band_bottom_percent": {"Cr 3d": 59, "O 2p": 36, "P 3p": 1, "Ca 3d": 1, "the rest": 3}, "shares_of_the_highest_filled_state_percent": {"O 2p": 60, "Cr 3d": 36, "the rest": 4}, "shares_of_the_lowest_empty_state_percent": {"Cr 3d": 65, "O 2p": 28, "P 3p": 3, "the rest": 4}, "other_spins_edge_below_the_valence_band_top_eV": 0.21, "other_spins_edge_above_the_conduction_band_bottom_eV": 2.01, "top_and_bottom_have_opposite_spins": false}, "ground_state": {"method": "r²SCAN+U", "program": "our DFT code", "energy_above_hull_meV_per_atom": 74, "magnetic_order": "ferromagnetic", "kind_of_order_is_decided_in_this_method": false}, "notes_on_the_results": {"notes": ["The remaining notes are on the crystal's structure and ground state.", "Another structure of this formula, one from Alexandria in space group C2/m, lies 61 meV per atom below the crystal.", "The magnetic order is undecided, since the lowest states are too close to rank with confidence.", "The gap depends on the order: in r²SCAN+U and on the same k-points, another state, with opposed spins and no net moment, has a gap that is 0.05 eV wider.", "The electrons with a U may settle in several states, and this is the lowest that a search found in this cell.", "In our tests on oxides of tetravalent or pentavalent Cr, so narrow a gap in r²SCAN with a U was typically a quarter of HSE06's. So it may be several times too narrow, though the only one that we could set against measurement was too wide."]}, "run_times": {"this_property": ["Our DFT code, r²SCAN+U single point with density of states, 2 runs (12 atoms, 245 k-points, 1,568-point k-mesh for the density of states, spin-polarised): 38 to 40 s each on 16 vCPUs (Intel Xeon).", "Of these, the runs added for the analysis of the shells (methods run: r²SCAN+U) used 10 vCPU-minutes.", "Of these, the runs added for the analysis of the band edges (methods run: r²SCAN+U) used 11 vCPU-minutes.", "A calculation may also rest on runs that weren't added for it."]}}